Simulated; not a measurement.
{"formula": "CaBi2O5", "space_group": "Cmcm", "property": "Raman spectrum", "method": {"name": "harmonic modes at Γ, from force constants by perturbation theory in r²SCAN", "program": "The DFT code, with our own scripts for the modes and their symmetries", "known_error": "In our tests on 8 metals, half of 23 measured Raman lines were met within 2.1%, but three were 13 to 15% off."}, "notes": ["Only a few kinds of bond are examined in naming a mode's motion, so it may also stretch others.", "The lines' areas aren't calculated.", "The k-points can move a metal's low modes far: in our tests a denser mesh raised one by half in one metal, and made a large imaginary one real in another.", "Wavevectors q are in the reciprocal axes of the conventional cell.", "The vibrations are calculated without spin–orbit coupling, which can shift them with such heavy atoms."], "caution": "Some of these results are doubtful; see the notes after them.", "values": {"lines_allowed_by_symmetry": 24, "strongest_line_cm-1": null, "strongest_line_percent_of_area": null, "strongest_line_efficiency_1e-9_per_cm_per_sr": null, "total_efficiency_1e-9_per_cm_per_sr": null, "lines": [{"frequency_cm-1": 34, "symmetry": "B3g", "kinetic_energy_and_motion": "O 63%, Bi 37%"}, {"frequency_cm-1": 75, "symmetry": "B1g", "kinetic_energy_and_motion": "Bi 81%"}, {"frequency_cm-1": 93, "symmetry": "B2g", "kinetic_energy_and_motion": "Bi 95%"}, {"frequency_cm-1": 108, "symmetry": "Ag", "kinetic_energy_and_motion": "Bi 88%"}, {"frequency_cm-1": 119, "symmetry": "B3g", "kinetic_energy_and_motion": "Bi 70%, O 29%"}, {"frequency_cm-1": 126, "symmetry": "Ag", "kinetic_energy_and_motion": "Bi 65%, Ca 24%"}, {"frequency_cm-1": 137, "symmetry": "B2g", "kinetic_energy_and_motion": "O 99%"}, {"frequency_cm-1": 143, "symmetry": "B1g", "kinetic_energy_and_motion": "O 93%"}, {"frequency_cm-1": 161, "symmetry": "B1g", "kinetic_energy_and_motion": "Ca 68%, O 17%"}, {"frequency_cm-1": 162, "symmetry": "B3g", "kinetic_energy_and_motion": "Bi 78%, O 22%"}, {"frequency_cm-1": 232, "symmetry": "Ag", "kinetic_energy_and_motion": "Ca 48%, O 26%, Bi 25%"}, {"frequency_cm-1": 235, "symmetry": "B3g", "kinetic_energy_and_motion": "Ca 83%, O 15%"}, {"frequency_cm-1": 263, "symmetry": "Ag", "kinetic_energy_and_motion": "O 94%"}, {"frequency_cm-1": 283, "symmetry": "Ag", "kinetic_energy_and_motion": "O 76%, Ca 18%"}, {"frequency_cm-1": 285, "symmetry": "B3g", "kinetic_energy_and_motion": "O 78%"}, {"frequency_cm-1": 305, "symmetry": "Ag", "kinetic_energy_and_motion": "O 88%"}, {"frequency_cm-1": 329, "symmetry": "B3g", "kinetic_energy_and_motion": "O 97%; stretches Bi–O"}, {"frequency_cm-1": 346, "symmetry": "B1g", "kinetic_energy_and_motion": "O 85%"}, {"frequency_cm-1": 389, "symmetry": "B3g", "kinetic_energy_and_motion": "O 99%; stretches Bi–O"}, {"frequency_cm-1": 408, "symmetry": "Ag", "kinetic_energy_and_motion": "O 100%; stretches Bi–O"}, {"frequency_cm-1": 420, "symmetry": "B2g", "kinetic_energy_and_motion": "O 97%; stretches Bi–O"}, {"frequency_cm-1": 432, "symmetry": "B1g", "kinetic_energy_and_motion": "O 97%; stretches Bi–O"}, {"frequency_cm-1": 545, "symmetry": "B3g", "kinetic_energy_and_motion": "O 97%; stretches Bi–O"}, {"frequency_cm-1": 572, "symmetry": "Ag", "kinetic_energy_and_motion": "O 97%; stretches Bi–O"}], "optical_modes_by_where_symmetry_allows_them": {"Raman": "8Ag + 5B1g + 3B2g + 8B3g", "infrared": "7B1u + 7B2u + 4B3u", "neither Raman nor infrared": "3Au"}}, "structure": {"cell": {"a": 4.268, "b": 11.043, "c": 11.552}, "sites": [["Ca", "4c", 0, 0.194, 0.25], ["Bi", "8f", 0, 0.1346, 0.5679], ["O", "4c", 0, 0.7906, 0.25], ["O", "8f", 0, 0.0527, 0.1064], ["O", "8f", 0, 0.316, 0.0679]], "relaxed_in": "r²SCAN", "starting_structure": "a calculated one from the Alexandria database"}, "ground_state": {"method": "r²SCAN", "program": "dft", "energy_above_hull_meV_per_atom": 84, "magnetic_order": "none"}, "notes_on_the_results": {"notes": ["In r²SCAN the crystal has no gap, so any laser would be in resonance.", "Its harmonic spectrum, by frozen waves, has a mode of 515i cm⁻¹ at q = (1/2, 0, 0), so the crystal may distort at 0 K, and all of this is for the undistorted structure.", "The remaining notes are on the crystal's structure and ground state.", "Another structure of this formula, one from the Materials Project in space group Pbca, lies 76 meV per atom below the crystal.", "By the formula's charges, its Bi has a partly filled s shell, so in the real crystal those ions may split into two valences and open a gap. In our tests BaBiO₃, SrBiO₃ and BiO₂ were metals with one Bi site, but had gaps in lower forms with two."]}, "run_times": {"this_property": ["r²SCAN DFPT Γ-point phonons with their ground state (16 atoms, 384 k-points): 23 min on 16 vCPUs (AMD EPYC)."]}}